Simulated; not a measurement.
{"formula": "Mg3Pd7", "space_group": "C2/m", "property": "plasma frequency and Fermi velocity", "method": {"name": "r²SCAN", "program": "The DFT code and BoltzTraP2 26.3.1", "known_error": "In our tests on 28 metals, its plasma frequencies missed the measured ones by 13% in the median and were mostly too high, most of all in the magnets Fe and FeSn, at 1.7 and 2.6 times the measured."}, "notes": ["BoltzTraP2 interpolated the bands from 16934 irreducible k-points. The sums over the Fermi surface are at 300 K, without spin–orbit coupling. The plasma frequency is Drude's, unscreened. All electrons are taken to have one mean free path λ, which isn't calculated. Correlations that make electrons heavier are left out."], "values": {"plasma_frequency_eV": 4.34, "rms_fermi_velocity_1e5_m_per_s": 4.14, "resistivity_times_mean_free_path_1e-16_ohm_m2": 13.8, "lowest_plasma_frequency_eV": 3.43, "highest_plasma_frequency_eV": 4.9, "resistivity_times_mean_free_path_along_best_axis_1e-16_ohm_m2": 11.1, "resistivity_times_mean_free_path_along_worst_axis_1e-16_ohm_m2": 22.0}, "structure": {"cell": {"a": 14.183, "b": 4.042, "c": 5.519, "beta": 104.95}, "sites": [["Mg", "2a", 0, 0, 0], ["Mg", "4i", 0.1932, 0, 0.6209], ["Pd", "2c", 0, 0, 0.5], ["Pd", "4i", 0.2028, 0, 0.1199], ["Pd", "4i", 0.3947, 0, 0.6818], ["Pd", "4i", 0.4017, 0, 0.1837]], "relaxed_in": "r²SCAN", "starting_structure": "a calculated one from the Alexandria database"}, "ground_state": {"method": "r²SCAN", "program": "dft", "energy_above_hull_meV_per_atom": 9, "magnetic_order": "none"}, "notes_on_the_results": {"notes": ["The plasma frequency is 4.90 eV at 9° from c, 4.54 along b and 3.43 at 9° from the normal to the bc plane, with a root mean square of 4.34. On their own k-mesh, these sums have 0.64 states per eV and atom at the Fermi level.", "The resistivity times λ is 11.1 × 10⁻¹⁶ Ω m² at 6° from c, 12.3 along b and 22.0 at 6° from the normal to the bc plane, with a harmonic mean of 13.8."]}, "run_times": {"this_property": ["r²SCAN single point with band energies, 37 runs (10 atoms, 315 k-points): from 12 s (bands at 152 k-points) to 35 s (bands at 911 k-points) on 16 vCPUs (AMD EPYC), summing to 13 min.", "BoltzTraP2, band interpolation and Boltzmann transport, 4 runs (10 atoms, 6 bands): from 10 s (152 irreducible k-points) to 65 s (2,731 irreducible k-points) on 4 vCPUs (AMD EPYC), summing to 1.7 min.", "BoltzTraP2, band interpolation and Boltzmann transport, 2 runs (10 atoms, 6 bands): 2.1 min (7,641 irreducible k-points) and 17 min (16,934 irreducible k-points) on 32 vCPUs.", "Together these used 14 vCPU-hours."]}}